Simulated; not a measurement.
{"molecule": "IrF3", "what": "The cross section and rate for the ionisation of iridium trifluoride by electrons, with its polarisability, in the gas", "formula": "F3Ir", "about": "Each species is calculated as one molecule in vacuum, in its lowest form found. Molecules are chosen to fill series, and some have never been made.", "series": ["The ions of MF3, in the gas", "The ions of IrF2X, in the gas", "The ions of IrX3, in the gas", "The ions of IrH₃₋ₙFₙ, in the gas", "The ions of IrMe₃₋ₙFₙ, in the gas", "The ions of IrFₙ, in the gas", "The ions of IrF₃₋ₙClₙ, in the gas", "The ions of IrF₃₋ₙ(NH2)ₙ, in the gas", "The ions of IrF₃₋ₙ(OH)ₙ, in the gas"], "method": {"structure": "The lowest form found of the neutral, a triplet, from starts that the learned potential OrbMol-v2 proposed. It was relaxed in ωB97X-D3(BJ), in PySCF.", "cross_section": "The binary-encounter-Bethe (BEB) model of Kim and Rudd (Phys. Rev. A 50, 3954), a formula with no fitted constant, on the binding and kinetic energies of Hartree–Fock orbitals from PySCF 2.15.1. Those are in def2-TZVP. The level with the largest share (98%) of the orbital that ωB97X-D3(BJ)'s ion lacks is moved to ωB97M-V's vertical ionisation energy, as is any that lies above that, and the others keep Hartree–Fock's energies, which are often too deep. The rates depend strongly on those levels, so they're rougher than the peak. It's the total over all the ions that a collision gives, but leaves out excitation followed by autoionisation. Orbitals of like energies are listed together. Atoms beyond Ne have that basis uncontracted, and SBKJC core potentials, after Huo and Kim (Chem. Phys. Lett. 319, 576). Ionisation from those cores is left out.", "on_G₀W₀'s_levels": "The same sum, on ωB97X-D3(BJ)'s orbitals in that basis, with their binding energies from PySCF's G₀W₀ (density-fitted, by analytic continuation), and with no level moved. Each estimates a band of the photoelectron spectrum, without spin–orbit coupling, though beyond about 20 eV a real band often breaks up into satellites. Levels that DFT puts deeper than 40 eV only keep DFT's energies, and are marked so. A level's make-up is Löwdin's, in the free atoms' orbitals. Each spin has levels of its own, which only roughly stand for the ion's multiplets.", "dipole_and_polarisability": "ωB97M-V without its VV10 term, in PySCF, with all electrons in x2c-TZVPPall and diffuse functions. The polarisability is the electronic part alone, from the dipole in small static fields."}, "checks_against_measurements": ["On 1 measured peak cross section of a transition metal's compound, BEB on Hartree–Fock's levels is off by 0.30 Å² (2.0%), but that is too few to judge. BEB on G₀W₀'s levels is off by 9.7%.", "The rates, and the cross sections away from the peak, aren't checked.", "On 23 measured first photoelectron bands of transition metals' compounds (mostly closed shells), G₀W₀ is off by a mean of 0.25 eV (2.6%) and at most 0.7 eV, which passes the limit of 5% that was set beforehand. Their deeper levels aren't checked.", "On 16 measured polarisabilities (of hydrides, halides, three metallocenes and OsO4), ωB97M-V is off by a mean of 0.31 Å³ (3.6%), which passes the limit of 6% that was set beforehand, as do its trends. It had no case like this one, so this counts as unchecked."], "doubts": ["Some of these results are doubtful; see the notes after them."], "vertical_ionisation_energy_eV": {"ωB97M-V": 11.21, "PBE0-D3(BJ)": 11.05, "r²SCAN-D4": 10.76, "B2GP-PLYP-D3(BJ)": 11.14, "CCSD(T)": 11.19}, "Hartree–Fock_orbitals_[binding_eV,kinetic_eV,electrons]": [[12.5, 52.8, 1, "moved to the ionisation energy"], [13.3, 72.1, 1], [13.8, 60.7, 1], [14.4, 76.3, 1], [14.7, 87.0, 2], [16.7, 85.1, 1], [17.4, 82.5, 3], [18.0, 76.6, 1], [18.0, 85.6, 2], [18.5, 78.1, 5], [18.9, 76.7, 2], [20.4, 70.2, 1], [20.9, 77.2, 2], [21.4, 67.1, 1], [42.5, 106.2, 5], [43.6, 104.1, 1], [68.8, 60.8, 3], [72.7, 60.5, 2], [73.9, 60.3, 1], [117.1, 46.3, 1], [120.2, 45.7, 1], [715.7, 1013.4, 6]], "BEB_cross_section_Å²": {"12 eV": 0.0284, "15 eV": 0.217, "20 eV": 1.04, "30 eV": 3.3, "50 eV": 5.69, "70 eV": 6.68, "100 eV": 7.17, "200 eV": 6.59, "500 eV": 4.37, "1000 eV": 2.79}, "its_peak": {"eV": 112, "Å²": 7.19}, "BEB_rate_coefficient_for_Maxwellian_electrons_m³_per_s": {"kT = 2 eV": {"value": 3.6e-17, "with_the_methods'_highest_and_lowest_ionisation_energies": [3.6e-17, 4.2e-17]}, "kT = 3 eV": {"value": 4.4e-16, "with_the_methods'_highest_and_lowest_ionisation_energies": [4.4e-16, 4.7e-16]}, "kT = 5 eV": {"value": 4.2e-15, "with_the_methods'_highest_and_lowest_ionisation_energies": [4.2e-15, 4.4e-15]}, "kT = 10 eV": {"value": 3.1e-14, "with_the_methods'_highest_and_lowest_ionisation_energies": [3.1e-14, 3.2e-14]}}, "on_G₀W₀'s_levels": {"G₀W₀_levels_[binding_eV,kinetic_eV,electrons,make-up]": [[10.8, 51.2, 1, "73% Ir 5d, 22% Ir 6s"], [10.9, 72.8, 1, "77% Ir 5d, 23% F 2p"], [11.6, 54.8, 1, "74% Ir 5d"], [11.7, 75.2, 1, "72% Ir 5d, 28% F 2p"], [11.7, 86.2, 2, "58% Ir 5d, 40% F 2p"], [14.5, 87.7, 1, "99% F 2p"], [15.3, 81.6, 2, "98% F 2p"], [15.3, 89.8, 1, "99% F 2p"], [15.9, 76.1, 3, "81% F 2p"], [16.1, 85.3, 4, "96% F 2p"], [16.7, 70.3, 1, "73% F 2p, 27% Ir 5d"], [16.9, 79.0, 2, "76% F 2p"], [17.2, 70.9, 1, "64% F 2p, 36% Ir 5d"], [18.0, 67.1, 1, "55% F 2p, 45% Ir 5d"], [18.3, 78.9, 1, "72% F 2p, 21% Ir 5d"], [18.8, 78.8, 1, "71% F 2p, 22% Ir 5d"], [36.4, 108.0, 3, "95% F 2s"], [37.2, 106.3, 3, "91% F 2s"], [61.3, 61.1, 1, "100% Ir 5p", "DFT's"], [62.6, 60.9, 3, "99% Ir 5p", "DFT's"], [64.4, 60.7, 2, "98% Ir 5p", "DFT's"], [106.3, 46.9, 2, "99% Ir 5s", "DFT's"], [674.4, 1012.9, 6, "100% F 1s", "DFT's"]], "BEB_cross_section_Å²": {"12 eV": 0.115, "15 eV": 0.666, "20 eV": 2.23, "30 eV": 5.0, "50 eV": 7.69, "70 eV": 8.71, "100 eV": 9.1, "200 eV": 8.11, "500 eV": 5.26, "1000 eV": 3.33}, "its_peak": {"eV": 102, "Å²": 9.1}, "BEB_rate_coefficient_for_Maxwellian_electrons_m³_per_s": {"kT = 2 eV": 1e-16, "kT = 3 eV": 1e-15, "kT = 5 eV": 8e-15, "kT = 10 eV": 4.9e-14}, "agreement": "Its first level, at 10.80 eV, is 4% below ωB97M-V's vertical ionisation energy without its spin–orbit shift. Its peak is 27% above that on Hartree–Fock's levels, and its rate at kT = 3 eV is 135% above theirs."}, "in_ωB97M-V": {"dipole_moment_D": 2.21, "mean_polarisability_Å³": 5.58}, "atoms_in_ωB97X-D3(BJ)_Å": "Ir 0.000 0.000 0.000; F 1.023 -0.445 -1.462; F 0.034 1.839 -0.213; F -1.034 -0.062 1.519", "notes_on_the_results": {"doubts": ["In B2GP-PLYP-D3(BJ), IrF3⁺ at the neutral's structure slid away from the electronic state that it started in."]}, "run_times": ["ωB97X-D3(BJ) relaxations of a neutral species, with its vibrations, and its single points in four functionals and with spin–orbit coupling, and its ions at that structure, its Hartree–Fock orbitals and its dipole in small fields, in PySCF (4 atoms): 1,140 s on 4 vCPUs (AMD EPYC).", "ωB97X-D3(BJ) single points of a neutral and its cation, with the neutral's Hartree–Fock orbitals and G0W0 levels, in PySCF (4 atoms): 23 s on 4 vCPUs (AMD EPYC)."]}